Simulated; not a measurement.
{"formula": "AuGa2", "space_group": "Fm-3m", "property": "the elastic constants, and the bulk, shear and Young's moduli, in HSE06", "method": {"name": "small strains in HSE06, starting from the crystal as relaxed in HSE06", "program": "dft", "run_in": "HSE06", "as_run": ["The DFT code strained the relaxed crystal in HSE06. Its stresses are corrected for a coarse k-mesh by runs of r²SCAN. r²SCAN has next to no gap there, so a second coarse mesh checks that correction."], "in_general": "The crystal is relaxed in HSE06, with D3 dispersion if its ground state is in HSE06+D3 or has layers, chains or molecules, and strained slightly along each independent direction, in its magnetic order. Each cell's atoms are relaxed on a coarse k-mesh, and r²SCAN's change of stress on a fine one corrects for that, except in magnetic, correlated or nearly gapless insulators. The moduli are Hill's means at 0 K. The DFT code relaxes the crystal and each strained cell's atoms, and gives the stresses. Our own scripts combine them and fit the constants.", "caveats": ["Those differ slightly, which adds to the error of any difference between the runs, and can by itself fail a check."]}, "structure": {"cell": {"a": 6.134}, "sites": [["Au", "4a", 0, 0, 0], ["Ga", "8c", 0.25, 0.25, 0.25]], "relaxed_in": "HSE06", "starting_structure": "a measured one from the Crystallography Open Database"}, "values": {"bulk_modulus_in_HSE06_in_GPa": 75, "shear_modulus_in_HSE06_in_GPa": 20, "Young's_modulus_in_HSE06_in_GPa": 54}, "notes_on_the_results": {"notes": ["The DFT code strained the relaxed crystal in HSE06. Its stresses are corrected for a coarse k-mesh by runs of r²SCAN. r²SCAN has next to no gap there, so a second coarse mesh checks that correction.", "Elastic constants in GPa (atoms relaxed under strains of about 2%): C₁₁ = 91.9, C₁₂ = 66.8, C₄₄ = 26.6.", "A polycrystal, by Hill's mean: bulk modulus 75.2 GPa, shear modulus 19.6 GPa, Young's modulus 54.2 GPa, Poisson's ratio 0.38.", "With 512 k-points on the coarse mesh in place of 343, the bulk and shear moduli are 76.1 and 20.8 GPa, and single strains' stiffnesses move by up to 10%.", "Held at HSE06's lattice and not its own, and with its atoms relaxed, r²SCAN gives a bulk modulus of 78.9 GPa and a shear modulus of 18.4 GPa."], "on_the_method": {"caveats": ["With 512 k-points on the coarse mesh in place of 343, the bulk and shear moduli are 76.1 and 20.8 GPa, and single strains' stiffnesses move by up to 10%."]}}, "run_times": {"this_calculation": ["r²SCAN relaxation in a fixed cell for the elastic constants (3 atoms, 17×17×17 k-mesh, 1 step): 7 s on 4 vCPUs (AMD EPYC).", "r²SCAN relaxation in a fixed cell for the elastic constants, 2 runs (3 atoms, 17×17×17 k-mesh, 3 steps): 30 to 40 s each on 16 vCPUs (Intel Xeon).", "HSE06 relaxation in a fixed cell for the elastic constants, 2 runs (3 atoms, 7×7×7 k-mesh): 31 s (1 step) and 59 s (2 steps) on 16 vCPUs.", "r²SCAN single point for the elastic constants, 4 runs (3 atoms): from 6 s (7×7×7 k-mesh) to 7 s (8×8×8 k-mesh) on 4 vCPUs (AMD EPYC), summing to 25 s.", "r²SCAN single point for the elastic constants, 2 runs (3 atoms, 17×17×17 k-mesh): 20 to 21 s each on 4 vCPUs (AMD EPYC).", "HSE06 single point for the elastic constants, 2 runs (3 atoms, 8×8×8 k-mesh): 41 to 49 s each on 16 vCPUs (Intel Xeon).", "Together these used 72 vCPU-minutes."]}}